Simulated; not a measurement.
{"formula": "Sr3Ga2TaO9", "space_group": "P-3m1", "property": "plasma frequency and Fermi velocity", "method": {"name": "r²SCAN", "program": "The DFT code and BoltzTraP2 26.3.1", "known_error": "In our tests on 28 metals, its plasma frequencies missed the measured ones by 13% in the median and were mostly too high, most of all in the magnets Fe and FeSn, at 1.7 and 2.6 times the measured."}, "notes": ["BoltzTraP2 interpolated the bands from 204 irreducible k-points. The sums over the Fermi surface are at 300 K, without spin–orbit coupling. The plasma frequency is Drude's, unscreened. All electrons are taken to have one mean free path λ, which isn't calculated. Correlations that make electrons heavier are left out.", "These are the figures of the magnetic order that is given, and can change much with that order.", "The remaining notes are on the crystal's structure and ground state.", "r²SCAN can give a metal moments that are too large, or that the real one lacks, and can choose the wrong order."], "caution": "The crystal's structure or ground state is in some doubt; see the notes after the results.", "structure": {"cell": {"a": 5.543, "c": 6.869}, "sites": [["Sr", "1a", 0, 0, 0], ["Sr", "2d", "1/3", "2/3", 0.3215], ["Ga", "2d", "1/3", "2/3", 0.8322], ["Ta", "1b", 0, 0, 0.5], ["O", "3e", 0.5, 0, 0], ["O", "6i", 0.1669, 0.8331, 0.6666]], "relaxed_in": "r²SCAN", "starting_structure": "a calculated one from the Alexandria database"}, "values": {"plasma_frequency_eV": 1.46, "rms_fermi_velocity_1e5_m_per_s": 2.27, "resistivity_times_mean_free_path_1e-16_ohm_m2": 53.4, "lowest_plasma_frequency_eV": 0.21, "highest_plasma_frequency_eV": 1.79, "resistivity_times_mean_free_path_along_best_axis_1e-16_ohm_m2": 35.9, "resistivity_times_mean_free_path_along_worst_axis_1e-16_ohm_m2": null}, "ground_state": {"method": "r²SCAN", "program": "dft", "energy_above_hull_meV_per_atom": 57, "magnetic_order": "antiferromagnetic", "kind_of_order_is_decided_in_this_method": false}, "notes_on_the_results": {"notes": ["The plasma frequency is 1.79 eV in the ab plane and 0.21 along c, with a root mean square of 1.46. On their own k-mesh, these sums have 0.19 states per eV and atom at the Fermi level.", "The resistivity times λ is 35.9 × 10⁻¹⁶ Ω m² in the ab plane and 2200 along c, with a harmonic mean of 53.4. A product of over 999 isn't given as a value, since it is only rough, and the k-mesh's noise can make it far too low.", "The remaining notes are on the crystal's structure and ground state.", "The magnetic order is undecided, since the lowest states are too close to rank with confidence.", "The ground state's Fermi level lies about 0.2 eV below a gap of about 4.4 eV, with 2 holes between them for every 30 atoms. The crystal's carriers and moments are those of holes in its anions' p bands. A functional without exact exchange spreads such holes too far, and so can a hybrid on the same symmetric structure. A real crystal would probably trap them, on single anions or in bonds between two, and not be a magnetic metal."]}, "run_times": {"this_property": ["r²SCAN single point with band energies, 5 runs (30 atoms, 243 k-points, spin-polarised): from 34 s (bands at 31 k-points) to 2.0 min (bands at 320 k-points) on 16 vCPUs (AMD EPYC), summing to 5.8 min.", "BoltzTraP2, band interpolation and Boltzmann transport, 3 runs (30 atoms, 18 bands): from 3 s (31 irreducible k-points) to 5 s (204 irreducible k-points) on 4 vCPUs (AMD EPYC), summing to 11 s.", "Together these used 94 vCPU-minutes."]}}